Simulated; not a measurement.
{"formula": "ZrAuZnSn", "space_group": "Pmmm", "property": "surface energy and work function", "of": {"face": "(1 1 1)", "termination": "ZrAuZnSn, with ZrAuZnSn at 2.44 Å beneath it as cut"}, "method": {"name": "r²SCAN on a slab", "program": "dft", "known_error": "In our r²SCAN tests, work functions were 0.2 eV too low on average and up to 0.7 (37 faces of 16 crystals), and five elements' mean surface energies within 21% of measurement; compounds' are untested."}, "notes": ["The surface stress is rough: in our test on one face of a metal, it went from 0.8 to 1.9 N/m with the mesh and the thickness.", "The cut breaks 6.4 Au–Sn (3.00 Å), 6.4 Au–Zn (2.95 Å), 6.4 Zn–Sn (3.03 Å), 6.4 Zr–Au (3.03 Å), 6.4 Zr–Sn (2.95 Å) and 6.4 Zr–Zn (3.00 Å) bonds per nm², for the two new faces together.", "The slab is bare and stoichiometric. A learned potential (PET-OMat) chose its cut and starting positions, from which r²SCAN relaxed it. A reconstruction may have been missed, and no other thickness was tried.", "The values leave out spin–orbit coupling."], "structure": {"cell": {"a": 4.132, "b": 4.213, "c": 4.354}, "sites": [["Zr", "1a", 0, 0, 0], ["Au", "1g", 0, 0.5, 0.5], ["Zn", "1d", 0.5, 0, 0.5], ["Sn", "1f", 0.5, 0.5, 0]], "relaxed_in": "r²SCAN", "starting_structure": "a calculated one from the Alexandria database", "slab": {"atoms": 24, "thickness_A": 14.7, "surface_cell": {"a": 5.9, "b": 6.0, "gamma": 61.2}}}, "values": {"surface_energy_J_per_m2": 1.15, "work_function_eV": 4.14, "tensile_surface_stress_averaged_over_directions_N_per_m": 1.5, "outer_atoms_move_out_from_slab_middle_A": {"Zr": -0.19, "Au": -0.09, "Zn": -0.06, "Sn": 0.34}}, "ground_state": {"method": "r²SCAN", "program": "dft", "energy_above_hull_meV_per_atom": 23, "magnetic_order": "none"}, "run_times": {"this_property": ["The learned potential PET-OMat, first guess at the structure, which DFT may not use (4 atoms): 6 s on 4 vCPUs (Intel Xeon).", "The learned potential PET-OMat, screening and relaxations of candidate slabs, 3 runs (at most 112 atoms): from 22 s (1 face) to 2.3 min (12 faces) on 16 vCPUs, summing to 3.1 min.", "r²SCAN relaxation in a fixed cell, 4 runs (cell with vacuum): from 13 s (16 atoms, 81 k-points, 4 steps) to 94 s (32 atoms, 45 k-points, 6 steps) on 16 vCPUs, summing to 3.5 min.", "r²SCAN single point, 5 runs: from 12 s (8 atoms, 1,456 k-points) to 80 s (32 atoms, 91 k-points, cell with vacuum) on 16 vCPUs, summing to 3.7 min.", "r²SCAN single point, 3 runs (4 atoms): from 28 s (2,730 k-points) to 73 s (2,430 k-points) on 4 vCPUs (Intel Xeon), summing to 2.2 min.", "Together these used 2.9 vCPU-hours.", "These runs were for 4 cuts of its faces together."]}}